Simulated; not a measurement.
{"formula": "KTlPb2Br6", "space_group": "R3", "property": "effective masses", "method": {"name": "r²SCAN+rVV10 without spin–orbit coupling or phonons, as the bare bands' conductivity masses, averaged over each edge's carriers at 300 K", "program": "The DFT code and BoltzTraP2 26.3.1", "known_error": "Without spin–orbit coupling, masses in compounds of Tl, Pb, Bi, Po or At can be far off, and in our tests on two lead chalcogenides were about four times the measured ones or more."}, "notes": ["A carrier's mass is the harmonic mean over directions.", "The distance to the next band is the least at one k-point, among the states within 0.1 eV of the edge.", "Spin–orbit coupling on its heavy atoms can change the masses markedly.", "Coordinates of k are in the reciprocal axes of the conventional cell.", "The remaining notes are on the crystal's structure and ground state.", "Without spin–orbit coupling, the gap in r²SCAN+rVV10 of a halide of Tl or Pb is typically about 10% too narrow.", "With spin–orbit coupling a gap in r²SCAN+rVV10 is usually too narrow, so it needn't be nearer the real one than the gap without."], "structure": {"cell": {"a": 8.083, "c": 19.793}, "sites": [["K", "3a", 0, 0, 0], ["Tl", "3a", 0, 0, 0.5022], ["Pb", "3a", 0, 0, 0.285], ["Pb", "3a", 0, 0, 0.7838], ["Br", "9b", 0.0212, 0.6167, 0.5446], ["Br", "9b", 0.0247, 0.397, 0.0462]], "relaxed_in": "r²SCAN+rVV10", "starting_structure": "a calculated one from the Alexandria database"}, "values": {"electron_mass_mₑ": 0.91, "electron_masses_by_direction_mₑ": {"in the ab plane": 0.84, "along c": 1.1}, "electron_density_of_states_mass_mₑ": 2.7, "effective_density_of_conduction_states_at_300_K_per_cm3": 1.1e+20, "conduction_bottom_at": "near k = (0.09, 0, 0.13)", "distance_to_the_next_conduction_band_eV": 0.0, "hole_mass_mₑ": 0.5, "hole_masses_by_direction_mₑ": {"in the ab plane": 0.46, "along c": 0.63}, "hole_density_of_states_mass_mₑ": 0.48, "effective_density_of_valence_states_at_300_K_per_cm3": 8.3e+18, "valence_top_at": "Γ", "distance_to_the_next_valence_band_eV": 0.52}, "ground_state": {"method": "r²SCAN+rVV10", "program": "dft", "energy_above_hull_meV_per_atom": 52, "magnetic_order": "none"}, "run_times": {"this_property": ["r²SCAN+rVV10 single point with band energies, 2 runs (10 atoms, 3×3×3 k-mesh): 13 s (bands at 1 k-point) and 15 s (bands at 23 k-points) on 4 vCPUs (Intel Xeon).", "r²SCAN+rVV10 single point with band energies, 5 runs (10 atoms, 3×3×3 k-mesh): from 11 s (bands at 267 k-points) to 38 s (bands at 320 k-points) on 16 vCPUs, summing to 2.0 min.", "BoltzTraP2, band interpolation and Boltzmann transport (10 atoms, 4 bands, 707 irreducible k-points): 12 s on 4 vCPUs (Intel Xeon).", "Together these used 35 vCPU-minutes."]}}